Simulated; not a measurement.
{"formula": "Hf2VAl", "space_group": "P4/mmm", "property": "plasma frequency and Fermi velocity", "method": {"name": "r²SCAN", "program": "The DFT code and BoltzTraP2 26.3.1", "known_error": "In our tests on 28 metals, its plasma frequencies missed the measured ones by 13% in the median and were mostly too high, most of all in the magnets Fe and FeSn, at 1.7 and 2.6 times the measured."}, "notes": ["BoltzTraP2 interpolated the bands from 256 irreducible k-points. The sums over the Fermi surface are at 300 K, without spin–orbit coupling. The plasma frequency is Drude's, unscreened. All electrons are taken to have one mean free path λ, which isn't calculated. Correlations that make electrons heavier are left out.", "These are the figures of the magnetic order that is given, and can change much with that order.", "The remaining notes are on the crystal's structure and ground state.", "r²SCAN can give a metal moments that are too large, or that the real one lacks, and can choose the wrong order."], "structure": {"cell": {"a": 3.378, "c": 6.508}, "sites": [["Hf", "2g", 0, 0, 0.2425], ["V", "1c", 0.5, 0.5, 0], ["Al", "1d", 0.5, 0.5, 0.5]], "relaxed_in": "r²SCAN", "starting_structure": "a calculated one from the Alexandria database"}, "values": {"plasma_frequency_eV": 3.21, "rms_fermi_velocity_1e5_m_per_s": 4.03, "resistivity_times_mean_free_path_1e-16_ohm_m2": 21.1, "lowest_plasma_frequency_eV": 2.89, "highest_plasma_frequency_eV": 3.35, "resistivity_times_mean_free_path_along_best_axis_1e-16_ohm_m2": 19.6, "resistivity_times_mean_free_path_along_worst_axis_1e-16_ohm_m2": 25.2, "spin_polarisation_of_current_percent": -43}, "ground_state": {"method": "r²SCAN", "program": "dft", "energy_above_hull_meV_per_atom": 25, "magnetic_order": "ferromagnetic"}, "notes_on_the_results": {"notes": ["The plasma frequency is 3.35 eV in the ab plane and 2.89 along c, with a root mean square of 3.21.", "The resistivity times λ is 19.6 × 10⁻¹⁶ Ω m² in the ab plane and 25.2 along c, with a harmonic mean of 21.1.", "The mean plasma frequency is 1.70 eV for the majority spin and 2.72 eV for the minority spin, which add in squares. In these sums the two spins have 0.07 and 0.38 states per eV and atom, with root-mean-square velocities of 5.25 and 3.74 × 10⁵ m/s. With one relaxation time, the current's spin polarisation is 43%, in favour of the minority spin."]}, "run_times": {"this_property": ["r²SCAN single point with band energies, 3 runs (4 atoms, 2,904 k-points, spin-polarised): from 10 s (bands at 320 k-points) to 22 s (bands at 105 k-points) on 16 vCPUs, summing to 50 s.", "BoltzTraP2, band interpolation and Boltzmann transport, 2 runs (4 atoms, 8 bands): 6 s (105 irreducible k-points) and 6 s (256 irreducible k-points) on 4 vCPUs (AMD EPYC).", "Together these used 14 vCPU-minutes."]}}